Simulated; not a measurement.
{"property": "cleavage", "host": "NiAl", "host_structure": "B2", "plane": "(3 1 0)", "series": ["The cleavage of B2 NiAl", "The cleavage of B2 crystals on (3 1 0)"], "definition": "The work of separation is the energy to part the crystal at a cut, per unit area, and so is the sum of the two new faces' energies. The rigid one moves the two sides apart with no atom relaxed, and the traction is its slope with the opening. The cut is the one with the lowest relaxed work that was found in the plane's own cell, and the lowest work also counts any wider cell that was searched. Griffith's toughness is the stress intensity at which a sharp mode-I crack on this plane releases the lowest work, by anisotropic elasticity in plane strain. It is given as a range over the directions of the crack's front. It leaves out lattice trapping and plastic flow, so a ductile metal's real toughness is far higher. The z axis is the plane's normal, so a slab's upper face is (3 1 0).", "method": "r²SCAN in VASP 6.6.1 (a patched build), on 34 atoms that are 15.4 Å thick, in a cell of 2.86 × 9.05 Å, with about 12.5 Å of vacuum once they're apart. The learned potential PET-MAD ranked 2 cuts of the plane's own cell, and searched the lowest for other forms, in 92 relaxations from shakes and bursts of heat. No wider cell was searched. r²SCAN then relaxed the starts that are listed, and every value and structure here is DFT's. No atom was added or removed, and a reconstruction of a longer period would be missed. Proposed forms in which a layer peels off were left out, since in a metastable crystal they begin another phase. So were clean faces on which the search's heat or hard shakes had put an atom on another element's site, or sunk one metal below another, which takes diffusion. The slab's middle, with 10 of its atoms, was held as in the crystal. The rest was relaxed on 32 k-points, and the energy is on 80 k-points, with Methfessel–Paxton smearing of 0.2 eV and, where its faces differ, a dipole correction. A relaxation had that only if the slab has a gap and its two vacuum levels differ by over 1 eV. The closed cell has the same points in the plane, and its cut was opened by lengthening its third vector, with fewer points along that as it opens, which can move the curve's tail by up to 3% of the work. All values are from plane waves to 600 eV and the PAW datasets Ni_sv_GW and Al. Stresses were corrected for the basis's Pulay stress. Moments, parallel on each face, were tried on any d elements among the atoms that lose bonds. A magnetic state is given if it's over 4 meV lower, so where moments are just setting in, a traction can be too high by a few per cent of the peak. PBEsol, RPBE and r²SCAN+rVV10 repeated the key energies, and the traction at r²SCAN's peak, as single points on its structures, strained to their own lattices, but for r²SCAN+rVV10, which is on r²SCAN's. The other functionals had the starting moments of r²SCAN's magnetic states, and tried no others. Bader's charges are from critic2. Neighbours are listed out to 3.02 Å, or to 1.22 times the nearest one's distance if that is more, and gaps are those on the k-mesh. There is no spin–orbit coupling, zero-point motion or temperature.", "known_errors": "The main method missed its check against published measurements, most of them taken from abstracts or at second hand: Griffith's toughness was off by 64% (1.3 MPa√m) at the median of 12 measured planes of metallic crystals, and too low in 9, as plastic flow adds to the real one, and the order was right in 60% of the pairs whose measurements differ by over 30%. The plane of lowest toughness was one that is seen to cleave most readily in 36 of 47 crystals. In a sample of planes, a finer k-mesh or a thicker slab moved the work by under 1%, but by 3% where a face reconstructs deeply. Single points in a second code, our DFT code, on the same structures gave most works within 2%, and all within about 4%. With dispersion a slab still attracts its images: twice the vacuum raised such functionals' works by up to 0.013 J/m², which is 3% of a layered crystal's. A harder search of the wider cells was then added wherever a wider form competes, except in metallic elements, but such a plane may have a still lower one. The traction is that of the cut of the lowest rigid work, and on the learned potential another cut's peak is over 10% lower in 4% of planes.", "doubts": ["Some of these results are doubtful; see the notes after them."], "rigid_work_of_separation_J_per_m2": {"r2SCAN": 4.99, "PBEsol": 5.03, "RPBE": 4.05, "r2SCAN+rVV10": 5.49}, "relaxed_work_of_separation_J_per_m2": {"r2SCAN": 4.74, "PBEsol": 4.78, "RPBE": 3.85, "r2SCAN+rVV10": 5.23}, "agreement_on_the_lowest_work": "The methods span 1.38 J/m², or 30% of their mean size.", "peak_traction_GPa": {"r2SCAN": 28.5, "PBEsol": 27.3, "RPBE": 23.3, "r2SCAN+rVV10": 29.6}, "agreement_on_the_traction": "The methods span 6.3 GPa, or 23% of their mean size.", "opening_at_the_peak_r2SCAN_ang": 0.67, "Griffith_toughness_r2SCAN_MPa_sqrt_m": [0.99, 1.06], "stiffness_along_the_normal_r2SCAN_GPa": 267, "cut": {"bonds_broken_in_the_cell": "12 Ni–Al of 2.48 Å, 4 Ni–Ni of 2.86 Å, 4 Al–Al of 2.86 Å", "outermost_atoms": "1 Ni + 1 Al on both faces", "gap_between_its_atomic_planes_ang": 0.9, "bonds_broken_per_nm2": 77.3, "rigid_work_per_broken_bond_r2SCAN_eV": 0.4}, "perfect_crystal_r2SCAN": {"space_group": "Pm-3m (221)", "conventional_cell_to_which_the_indices_refer": {"a_ang": 2.86}, "atoms": [{"element": "Ni", "neighbours_ang": "8 Al at 2.477, 6 Ni at 2.860", "bader_charge_e": -1.86}, {"element": "Al", "neighbours_ang": "8 Ni at 2.477, 6 Al at 2.860", "bader_charge_e": 1.86}]}, "rigid_opening_r2SCAN": {"columns": ["opening_ang", "energy_J_per_m2", "traction_GPa", "largest_moment_muB"], "rows": ["0 | 0.0 | -0.14 | –", "0.15 | 0.112 | 14.1 | –", "0.3 | 0.39 | 22.3 | –", "0.45 | 0.76 | 26.6 | –", "0.6 | 1.173 | 28.4 | –", "0.67 | 1.371 | 28.5 | –", "0.8 | 1.739 | 28.1 | –", "1.05 | 2.407 | 25.2 | –", "1.4 | 3.199 | 19.7 | –", "1.9 | 3.992 | 12.3 | –", "2.6 | 4.576 | 5.33 | –", "3.6 | 4.885 | 1.76 | –", "apart | 4.988 | – | 0.3"]}, "starts_on_the_coarser_mesh_r2SCAN": [{"start": "the rigid cut", "work_J_per_m2": 4.74, "ended": "as the one given"}, {"start": "the rigid cut", "cut": {"bonds_broken_in_the_cell": "12 Ni–Al of 2.48 Å, 4 Ni–Ni of 2.86 Å, 4 Al–Al of 2.86 Å", "outermost_atoms": "1 Al on the upper face and 1 Ni on the lower", "shape": "it shares one atomic plane's atoms between the sides"}, "work_J_per_m2": 4.79}, {"start": "the potential's lowest", "work_J_per_m2": 4.74}, {"start": "a shake of the best", "work_J_per_m2": 4.74}], "relaxed_slab_r2SCAN": {"work_function_eV": 4.33, "outermost_atoms_of_either_face": [{"element": "Al", "depth_ang": 0.0, "moved_outwards_ang": -0.06, "moved_sideways_ang": 0.11, "neighbours_ang": "2 Ni at 2.388, 2 Ni at 2.434, 1 Al at 2.758, 2 Al at 2.860, 1 Al at 3.005", "bader_charge_e": 1.22}, {"element": "Ni", "depth_ang": 0.09, "moved_outwards_ang": -0.16, "moved_sideways_ang": 0.12, "neighbours_ang": "2 Al at 2.354, 2 Al at 2.412, 1 Ni at 2.709, 1 Ni at 2.789, 2 Ni at 2.860", "bader_charge_e": -1.3}, {"element": "Al", "depth_ang": 0.73, "moved_outwards_ang": 0.11, "moved_sideways_ang": 0.09, "neighbours_ang": "2 Ni at 2.412, 2 Ni at 2.498, 2 Ni at 2.546, 1 Al at 2.849, 2 Al at 2.860, 1 Al at 2.972, 1 Al at 3.005", "bader_charge_e": 1.59}, {"element": "Ni", "depth_ang": 0.88, "moved_outwards_ang": -0.03, "moved_sideways_ang": 0.0, "neighbours_ang": "2 Al at 2.388, 4 Al at 2.459, 1 Ni at 2.709, 1 Ni at 2.842, 2 Ni at 2.860, 1 Ni at 2.888", "bader_charge_e": -1.65}, {"element": "Ni", "depth_ang": 1.64, "moved_outwards_ang": 0.1, "moved_sideways_ang": 0.07, "neighbours_ang": "2 Al at 2.434, 4 Al at 2.500, 2 Al at 2.548, 1 Ni at 2.819, 2 Ni at 2.860, 1 Ni at 2.888, 1 Ni at 2.988", "bader_charge_e": -1.91}], "structure": {"cell_ang": [[2.86, 0.0, 0.0], [0.0, 9.045, 0.0], [0.0, 0.0, 27.0]], "atoms_ang": ["Ni 0.000 2.835 6.408", "Al -1.430 -1.917 6.314", "Ni 0.000 5.429 7.189", "Al -1.430 0.999 7.042", "Ni 0.000 8.213 7.959", "Al -1.430 3.647 8.093", "Ni 0.000 10.835 8.994", "Al -1.430 6.358 8.962", "Ni 0.000 13.586 9.889", "Al -1.430 9.038 9.838", "Ni 0.000 16.288 10.784", "Al -1.430 11.760 10.772", "Ni 0.000 18.996 11.677", "Al -1.430 14.473 11.677", "Ni 0.000 21.709 12.582", "Al -1.430 17.186 12.582", "Ni 0.000 24.423 13.486", "Al -1.430 19.900 13.486", "Ni 0.000 27.136 14.391", "Al -1.430 22.614 14.391", "Ni 0.000 29.850 15.295", "Al -1.430 25.327 15.295", "Ni 0.000 32.557 16.188", "Al -1.430 28.040 16.201", "Ni 0.000 35.260 17.084", "Al -1.430 30.762 17.135", "Ni 0.000 38.011 17.979", "Al -1.430 33.442 18.010", "Ni 0.000 40.633 19.014", "Al -1.430 36.153 18.880", "Ni 0.000 43.417 19.783", "Al -1.430 38.802 19.931", "Ni 0.000 46.011 20.565", "Al -1.430 41.717 20.659"]}}, "notes_on_the_results": {"doubts": ["From either of two starts, a single point for PBEsol's value kept under half the moments of the state that it repeats, so it may be another magnetic state's.", "From either of two starts, a single point for RPBE's value kept under half the moments of the state that it repeats, so it may be another magnetic state's.", "r²SCAN gave the host's atoms at the faces moments of up to 0.3 μB, though the crystal isn't a magnet. It tends to overstate metals' magnetism."]}, "run_times": ["r²SCAN relaxation of the crystal, in VASP (2 atoms): 230 s on 16 vCPUs (AMD EPYC).", "a search of cuts and their faces on the learned potential PET-MAD (34 atoms): 279 s on 16 vCPUs (AMD EPYC).", "r²SCAN relaxation of a slab, in VASP, 3 runs (34 atoms): 2,923 to 3,696 s each on 32 vCPUs (AMD EPYC).", "r²SCAN trial of moments, in VASP, 3 runs (34 atoms): 2,230 to 3,201 s each on 32 vCPUs (AMD EPYC).", "r²SCAN relaxation of a slab, from a shake, in VASP (34 atoms): 5,327 s on 32 vCPUs (AMD EPYC).", "r²SCAN single point of a slab, in VASP, 4 runs (34 atoms): 669 to 5,768 s each on 32 vCPUs (AMD EPYC).", "r²SCAN single point of the closed cell, in VASP (34 atoms): 2,280 s on 32 vCPUs (AMD EPYC).", "r²SCAN single point of a partly opened cut, in VASP, 11 runs (34 atoms): 2,005 to 9,980 s each on 32 vCPUs (AMD EPYC).", "PBEsol relaxation of the crystal, in VASP (2 atoms): 21 s on 16 vCPUs (AMD EPYC).", "PBEsol single point of the closed cell, in VASP (34 atoms): 1,083 s on 32 vCPUs (AMD EPYC).", "PBEsol single point of a slab, in VASP, 3 runs (34 atoms): 904 to 4,643 s each on 32 vCPUs (AMD EPYC, Intel Xeon).", "PBEsol single point of a partly opened cut, in VASP (34 atoms): 1,229 s on 32 vCPUs (AMD EPYC).", "RPBE relaxation of the crystal, in VASP (2 atoms): 35 s on 16 vCPUs (AMD EPYC).", "RPBE single point of the closed cell, in VASP (34 atoms): 1,063 s on 32 vCPUs (AMD EPYC).", "RPBE single point of a slab, in VASP, 3 runs (34 atoms): 1,535 to 3,934 s each on 32 vCPUs (AMD EPYC).", "RPBE single point of a partly opened cut, in VASP (34 atoms): 1,440 s on 32 vCPUs (AMD EPYC).", "r²SCAN+rVV10 single point of the closed cell, in VASP (34 atoms): 1,329 s on 32 vCPUs (AMD EPYC).", "r²SCAN+rVV10 single point of a slab, in VASP, 2 runs (34 atoms): 1,565 to 2,875 s each on 32 vCPUs (AMD EPYC, Intel Xeon).", "r²SCAN+rVV10 single point of a partly opened cut, in VASP (34 atoms): 2,315 s on 32 vCPUs (AMD EPYC).", "r²SCAN phonons and stiffness of the unstrained crystal, in VASP (32 atoms): 2,996 s on 32 vCPUs (AMD EPYC)."]}